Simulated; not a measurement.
{"material": "AlN with Mg on 6.25% of the cation sites and Mo on 2.08% of the cation sites, stress-free", "series": ["AlN with 3n Mg on cation sites and n Mo on cation sites, in a cell of 48 formula units, stress-free: the number n changes"], "method": "Plane-wave PAW DFT in our DFT code, with static nuclei, in a neutral periodic cell of 48 formula units, Al44Mg3MoN48. Structures were searched with the learned potential PET-MAD, which also proposed the steps, and relaxed on r²SCAN+rVV10's forces at the k-point (¼, ¼, ¼). Values in r²SCAN, PBEsol and LDA are each relaxed again in that functional, on its own lattice, and HSE06's are single points on the r²SCAN+rVV10 structures. Energies, gaps and charges are taken on four k-points that include Γ, after a search for lower electronic states, which also tries spin in the main method, and in the others if the gap is narrow. A gap is between the last filled and the first empty level there, a defect's included. The smooth cutoff is centred at 570 eV, or 510 eV in HSE06. The cell's size and c/a are free, and it keeps its hexagonal shape. The cations are in one fixed quasi-random arrangement. Coordinations are Hoppe's effective ones, with their weighted bond lengths. The dopants' and vacancies' sites aren't searched again in the reversed state, so it can differ in energy. Uniform reversal is a climbing elastic band on which the columns of atoms along c are held in step. The atoms are otherwise free. A barrier is its top over the starting state. That top wasn't tested for a second unstable direction, so a lower way may lie beside it. The polarisation is half the charge that a reversal moves along c, by Berry phases. Those phases, and the images' and the reversed state's energies, are at (¼, ¼, ¼). The steepest slope is the field along c at which the band's own path would run downhill throughout. Nothing is relaxed in a field, so it only estimates the intrinsic coercive field. Real films switch by nuclei and moving walls, at lower fields. The free path holds no atoms, and its barrier depends on the cell's size. It was searched with PET-MAD, on which its way between the saddles rests. The other methods have only the saddle that is highest in the main one.", "known_errors": ["The checks against measurements give mean differences, for r²SCAN+rVV10 unless another method is named. Our marks were set beforehand. A value's is in brackets, and changes between compositions or stresses have to be within 50% of their size, with 80% going the right way.", "The polarisation, against the remanent one of AlScN, AlBN, AlYN, AlGdN, GaScN and ZnMgO films: 7% off on 15 values (mark 10%); the changes are 37% off; 6 of 6 go the right way. This met our marks.", "The steepest slope of a uniform reversal's energy against its polarisation, in stress-free cells, against alloy films' coercive fields: 4.0 times as large on 9 values (mark 50%). This missed our marks. In clamped AlScN it's 6 times. Films switch by nuclei and moving walls.", "That slope's relative changes, against those of coercive fields: the changes are 39% off; 12 of 14 go the right way. This met our marks.", "Barriers have no measured values. Other dopants weren't checked, nor the effects of vacancies.", "VASP's r²SCAN+rVV10 differs by 1% on 6 barriers (of 228 meV per formula unit on average).", "In undoped crystals, on 24 barriers (of 409 meV per formula unit on average), the differences from the RPA are 3% for r²SCAN+rVV10, 4% for r²SCAN, 8% for PBEsol, 4% for LDA and 2% for HSE06.", "The free path is searched twice, the second time harder, and the lower sound one is kept. ", "Our DFT code warns that the Berry phases' mesh is coarse, but 2×2×4 k-points changed 7 polarisations by 0.2% at most.", "Another quasi-random arrangement of the dopants changed 12 uniform barriers by 4% on average, and 19 meV per formula unit at most."], "starting_state": {"r²SCAN+rVV10": {"a_A": 3.129, "c_A": 4.985, "c_over_a": 1.593, "mean_u": 0.3833, "least_and_most_buckling_of_a_column_A": [0.46, 0.62], "volume_per_cation_site_A3": 21.14, "by_element": {"Al": {"coordination": 3.9, "bond_A": 1.889, "bader_charge_e": 2.5}, "Mg": {"coordination": 3.9, "bond_A": 2.03, "bader_charge_e": 1.69}, "Mo": {"coordination": 4.0, "bond_A": 1.868, "bader_charge_e": 2.28}, "N": {"coordination": 3.9, "bond_A": 1.896, "bader_charge_e": -2.44}}}, "gap_eV": {"r²SCAN+rVV10": 1.48, "HSE06": 2.32}}, "uniform_reversal": {"by the layered hexagonal structure": {"motion": "Each buckled layer flattens, and buckles the other way.", "barrier_meV_per_formula_unit": {"r²SCAN+rVV10": 179.1, "r²SCAN": 187.9, "PBEsol": 149.7, "LDA": 147.1, "HSE06": 178.5}, "polarisation_uC_per_cm2": {"r²SCAN+rVV10": 131.9, "r²SCAN": 131.8, "PBEsol": 130.7, "LDA": 132.7}, "steepest_slope_as_a_field_there_and_back_MV_per_cm": {"r²SCAN+rVV10": [25.4, 26.6], "r²SCAN": [25.9, 27.3], "PBEsol": [21.7, 22.9], "LDA": [21.8, 23.0]}, "reversed_state's_energy_meV_per_formula_unit": {"r²SCAN+rVV10": -5.1, "r²SCAN": -5.0, "PBEsol": -4.9, "LDA": -4.9}, "r²SCAN+rVV10": {"anions'_mean_travel_against_the_cations_A": 1.165, "effective_charge_of_an_anion_over_that_travel_e": -2.99, "images": {"charge_switched_uC_per_cm2": [0.0, 8.6, 20.6, 38.2, 62.9, 94.6, 131.8, 170.9, 202.6, 226.7, 243.7, 255.3, 263.8], "energy_meV_per_formula_unit": [0.0, 15.4, 54.6, 109.1, 159.0, 178.1, 170.7, 179.2, 158.4, 106.5, 50.9, 11.1, -5.1], "largest_force_left_eV_per_A": 0.07}}, "top": {"r²SCAN+rVV10": {"a_A": 3.279, "c_A": 4.288, "c_over_a": 1.308, "mean_u": 0.5325, "least_and_most_buckling_of_a_column_A": [-0.15, -0.1], "volume_per_cation_site_A3": 19.96, "by_element": {"Al": {"coordination": 4.3, "bond_A": 1.925, "bader_charge_e": 2.52}, "Mg": {"coordination": 4.4, "bond_A": 2.048, "bader_charge_e": 1.7}, "Mo": {"coordination": 4.4, "bond_A": 1.916, "bader_charge_e": 2.31}, "N": {"coordination": 4.3, "bond_A": 1.93, "bader_charge_e": -2.47}}}, "gap_eV": {"r²SCAN+rVV10": 0.72, "HSE06": 1.43}}}}, "lowest_free_path_found": {"search": "PET-MAD relaxed 10 paths, towards 1 reversed state. The one that was kept, by its r²SCAN+rVV10 top, began as the route by the layered hexagonal structure, taken by single columns. It has 21 high summits in PET-MAD, of which r²SCAN+rVV10 refined 1.", "barrier_meV_per_formula_unit": {"r²SCAN+rVV10": 76.8, "r²SCAN": 73.4, "PBEsol": 74.7, "LDA": 78.0, "HSE06": 73.1}, "r²SCAN+rVV10": {"barrier_eV_per_cell": 3.69, "barrier_over_the_lowest_uniform_one": 0.43, "columns_at_the_top": {"under a fifth of the way": 7, "on their way": 2, "over four fifths of the way": 15}}, "top": {"r²SCAN+rVV10": {"a_A": 3.14, "c_A": 5.039, "c_over_a": 1.605, "mean_u": 0.5383, "least_and_most_buckling_of_a_column_A": [-0.65, 0.65], "volume_per_cation_site_A3": 21.52, "by_element": {"Al": {"coordination": 3.9, "bond_A": 1.885, "bader_charge_e": 2.5}, "Mg": {"coordination": 3.8, "bond_A": 2.043, "bader_charge_e": 1.7}, "Mo": {"coordination": 4.0, "bond_A": 1.861, "bader_charge_e": 2.29}, "N": {"coordination": 3.9, "bond_A": 1.89, "bader_charge_e": -2.45}}}, "gap_eV": {"r²SCAN+rVV10": 1.52, "HSE06": 2.33}}}, "changes": {"from": "AlN, stress-free", "the barrier to uniform reversal by the layered hexagonal structure, in meV per formula unit": {"r²SCAN+rVV10": -47.1, "r²SCAN": -46.9, "PBEsol": -44.8, "LDA": -47.0, "HSE06": -45.1, "methods_agree_on_the_sign": "yes"}, "the barrier on the lowest free path found, in meV per formula unit": {"r²SCAN+rVV10": -18.2, "r²SCAN": -18.0, "PBEsol": -17.8, "LDA": -18.0, "HSE06": -18.9, "methods_agree_on_the_sign": "yes"}, "the polarisation that reverses by the layered hexagonal structure, in μC/cm²": {"r²SCAN+rVV10": -3.1, "r²SCAN": -2.9, "PBEsol": -3.1, "LDA": -3.3, "methods_agree_on_the_sign": "yes"}}, "r²SCAN+rVV10_structure_at_the_top_by_the_layered_hexagonal_structure": {"cell_A": [[9.836, 0.0, 0.0], [0.0, 11.358, 0.0], [0.0, 0.0, 8.577]], "fractional_positions": {"Al": "0.0013 0.9994 0.9646; 0.1658 0.2506 0.9632; 0.0003 0.1660 0.2125; 0.1648 0.4161 0.2157; 0.9975 0.9992 0.4605; 0.1649 0.2507 0.4619; 0.0008 0.1646 0.7125; 0.1602 0.4141 0.7084; 0.0010 0.5017 0.9634; 0.1655 0.7512 0.9639; 0.0006 0.6678 0.2118; 0.1664 0.9165 0.2178; 0.9967 0.5007 0.4619; 0.1644 0.7500 0.4613; 0.9998 0.6680 0.7133; 0.1650 0.9165 0.7067; 0.3326 0.9980 0.9643; 0.4994 0.2467 0.9779; 0.3291 0.1644 0.2124; 0.4984 0.4151 0.2097; 0.5015 0.2455 0.4479; 0.3279 0.1637 0.7121; 0.3302 0.5016 0.9749; 0.4998 0.7515 0.9689; 0.3317 0.6690 0.2134; 0.4979 0.9188 0.2163; 0.5011 0.7506 0.4557; 0.3336 0.6752 0.7112; 0.5004 0.9166 0.7083; 0.6660 0.9979 0.9638; 0.8347 0.2484 0.9601; 0.6708 0.1648 0.2100; 0.8364 0.4124 0.2075; 0.6690 0.9981 0.4614; 0.8336 0.2501 0.4652; 0.6712 0.1626 0.7147; 0.8380 0.4149 0.7172; 0.6687 0.5015 0.9820; 0.8345 0.7505 0.9655; 0.8354 0.9179 0.2104; 0.6730 0.5017 0.4437; 0.8345 0.7510 0.4596; 0.6667 0.6734 0.7167; 0.8345 0.9171 0.7148", "Mg": "0.3333 0.9995 0.4632; 0.3300 0.5022 0.4555; 0.6677 0.6705 0.2102", "Mo": "0.5025 0.4155 0.7154", "N": "0.9994 0.0022 0.2265; 0.1658 0.2503 0.2269; 0.9992 0.1661 0.4790; 0.1553 0.4136 0.4802; 0.0002 0.0008 0.7316; 0.1650 0.2499 0.7313; 0.9997 0.1674 0.9790; 0.1662 0.4171 0.9777; 0.9978 0.4991 0.2263; 0.1661 0.7482 0.2269; 0.9991 0.6646 0.4798; 0.1548 0.9123 0.4764; 0.9993 0.5010 0.7319; 0.1649 0.7506 0.7314; 0.0000 0.6661 0.9784; 0.1654 0.9160 0.9820; 0.3318 0.0021 0.2206; 0.5003 0.2488 0.2230; 0.3350 0.1794 0.4827; 0.5131 0.4110 0.4839; 0.3325 0.9993 0.7346; 0.5016 0.2505 0.7356; 0.3332 0.1685 0.9758; 0.5000 0.4152 0.9752; 0.3347 0.4986 0.2192; 0.4906 0.7544 0.2244; 0.3333 0.6760 0.4831; 0.5117 0.9126 0.4778; 0.3361 0.4981 0.7343; 0.5000 0.7518 0.7346; 0.3319 0.6658 0.9751; 0.5010 0.9179 0.9805; 0.6686 0.0015 0.2268; 0.8341 0.2491 0.2303; 0.6657 0.1667 0.4813; 0.8312 0.4173 0.4844; 0.6672 0.0001 0.7314; 0.8339 0.2492 0.7279; 0.6671 0.1674 0.9766; 0.8336 0.4154 0.9737; 0.6671 0.4886 0.2223; 0.8435 0.7559 0.2292; 0.6675 0.6626 0.4878; 0.8332 0.9175 0.4810; 0.6650 0.4977 0.7368; 0.8351 0.7514 0.7298; 0.6680 0.6651 0.9684; 0.8335 0.9174 0.9772"}}, "run_times": ["one route's r²SCAN+rVV10 relaxations and elastic bands in our DFT code, with starts and steps from PET-MAD (96 atoms): 753 s on 8 vCPUs (AMD EPYC 9755).", "a search for paths with PET-MAD, and its r²SCAN+rVV10 saddles in our DFT code, 2 runs (96 atoms): 2,130 to 5,504 s each on 16 vCPUs (Intel Xeon 6975P-C).", "r²SCAN+rVV10 single points in our DFT code, with a search for lower electronic states and Bader charges (96 atoms): 584 s on 8 vCPUs (AMD EPYC 9755).", "the phases, bands and saddle relaxed again in r²SCAN, in our DFT code, with steps from PET-MAD (96 atoms): 333 s on 8 vCPUs (AMD EPYC 9755).", "r²SCAN single points in our DFT code, with a search for lower electronic states (96 atoms): 249 s on 8 vCPUs (AMD EPYC 9755).", "the phases, bands and saddle relaxed again in PBEsol, in our DFT code, with steps from PET-MAD (96 atoms): 348 s on 8 vCPUs (AMD EPYC 9755).", "PBEsol single points in our DFT code, with a search for lower electronic states (96 atoms): 167 s on 8 vCPUs (AMD EPYC 9755).", "the phases, bands and saddle relaxed again in LDA, in our DFT code, with steps from PET-MAD (96 atoms): 400 s on 8 vCPUs (AMD EPYC 9755).", "LDA single points in our DFT code, with a search for lower electronic states (96 atoms): 177 s on 8 vCPUs (AMD EPYC 9755).", "HSE06 single points in our DFT code, with a search for lower electronic states (96 atoms): 68 s on one H100.", "r²SCAN+rVV10 single points in our DFT code, with a search for lower electronic states and Berry phases (96 atoms): 305 s on 8 vCPUs (AMD EPYC 9755).", "r²SCAN single points in our DFT code, with a search for lower electronic states and Berry phases (96 atoms): 292 s on 8 vCPUs (AMD EPYC 9755).", "PBEsol single points in our DFT code, with a search for lower electronic states and Berry phases (96 atoms): 79 s on 8 vCPUs (AMD EPYC 9755).", "LDA single points in our DFT code, with a search for lower electronic states and Berry phases (96 atoms): 91 s on 8 vCPUs (AMD EPYC 9755)."]}